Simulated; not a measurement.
{"formula": "In", "space_group": "I4/mmm", "property": "relaxed structure and ground state", "method": {"name": "revPBE", "program": "dft", "in_general": "The crystal is relaxed with density functional theory in a plane-wave PAW code, using revPBE, a GGA functional, with spin. DFT starts from a learned potential's guess (PET-MAD or PET-OMat) where that lies near the starting structure, and from the starting structure too where the guess goes far. A few collinear magnetic orders are tried wherever a moment survives, and the relaxation keeps the starting symmetry unless such an order lowers it. All this is at 0 K, for perfectly ordered crystals, without zero-point energy, spin–orbit coupling, a Hubbard U or long-range dispersion forces."}, "structure": {"cell": {"a": 3.372, "c": 4.999}, "sites": [["In", "2a", 0, 0, 0]], "relaxed_in": "revPBE", "starting_structure": "a measured one from the Crystallography Open Database", "before_relaxation": {"space_group": "I4/mmm", "cell": {"a": 3.251, "c": 4.947}, "sites": [["In", "2a", 0, 0, 0]]}}, "values": {"volume_Å3_per_atom": 28.42, "density_g_per_cm3": 6.71, "formation_energy_eV_per_atom": 0.0, "band_gap_eV": 0.0, "magnetic_order": "none"}, "measured": ["Measured at an unlisted temperature: a = 3.251 Å and c = 4.947 Å (Moshopoulou et al., Acta Crystallographica B, 2006; COD 2100456). The relaxed volume is 8.7% larger."], "notes_on_the_results": {"notes": ["Relaxed In: space group I4/mmm, 1 atom in the primitive cell, 28.42 Å³ per atom, 6.71 g/cm³", "Neighbours: In has 12 In (4 at 3.37 and 8 at 3.45 Å) [cuboctahedron].", "Formation energy: 0.000 eV per atom, from tetragonal In (space group I4/mmm).", "Magnetism: no moments survive from a start with parallel spins.", "Band gap (revPBE): none, so it is a metal. The density of states at the Fermi level, averaged over about 0.1 eV, is 0.46 per eV per atom."]}, "run_times": {"this_calculation": ["revPBE single point (1 atom, 7×7×7 k-mesh, spin-polarised): 2 s on 4 vCPUs (Intel Xeon).", "revPBE relaxation, 3 runs (1 atom): from 18 s (3,456 k-points, 9 steps) to 23 s (20×20×20 k-mesh, 6 steps) on 4 vCPUs (Intel Xeon), summing to 59 s.", "revPBE single point with band energies (1 atom, 12×12×12 k-mesh, bands at 569 k-points): 5 s on 4 vCPUs (Intel Xeon).", "Together these used 4.4 vCPU-minutes."]}}